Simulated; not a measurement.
{"film": "amorphous Ga–Zn oxide (Ga:Zn = 1:1)", "defect": "an oxygen vacancy", "method": "Plane-wave PAW DFT in VASP 6.6.1, with the potentials In_d, Ga_d_GW, Zn, O and H, at 450 eV, in a periodic amorphous cell of about 72 metal atoms, made self-consistent at the one k-point (¼, ¼, ¼). Each run begins with a rough one in PBEsol, which in a charged cell gives a BRMIX warning, as it starts from neutral atoms. Every run is a single point at a structure that r²SCAN relaxed in our DFT code, in a cell that a learned potential had quenched. A defect's structure is a minimum from a search about one site. It needn't be the lowest there, nor its charge the stable one. The cell has one defect for about 100 O, and a uniform background cancels any charge. Its O are matched to the perfect film's by the least movement, which also names any vacant site, and a distance from the defect is from the nearest of that site and its H. r²SCAN and LAK are meta-GGAs, and HSE06 is a screened hybrid. A shift is a core electron's binding energy, as XPS sees it, less its element's mean in the perfect cell. An initial-state shift has no hole, and is that of the depth of r²SCAN's 1s level, for the metals too. A shift with the hole comes from the cost in total energy of taking an electron from one atom's O 1s, In 3d, Ga 2p or Zn 2p shell and out of the cell, while the valence electrons relax, without spin, and the atoms and the other core electrons are held. That cost less the 1s level's depth is set against its mean over eight O, or two atoms of that metal, drawn at random from the perfect cell, and the difference is added to the initial-state shift. A defect's cell is aligned with the perfect one on the levels of the half of the atoms that lie furthest from the defect. The atoms described are any hydroxyl's O, the nearest metal to any H on metal and, where electrons are trapped, the nearby metal or pair of metals whose spheres gain most s electrons in r²SCAN. Beside an H, those must also match the metals that hold the electrons in our DFT code. If that leaves no O or no metal, the most changed one is added, which is that within 4 Å whose 1s level the defect moves most, up or down. In, Ga and Zn count as bonded to O within 2.65, 2.35 and 2.5 Å, and to H within 2.45, 2.2 and 2.25, and H to O within 1.3.", "film's_making": "The film is modelled by 8 cubic, periodic and stoichiometric cells of 162 atoms, with no surface and no hydrogen of their own. A learned potential cooled each from a melt, at 10 K/ps from 1,900 to 700 K, at no pressure. r²SCAN relaxed the cells to zero pressure, though a cube keeps a shear stress of about 1 GPa, and aged them: it put a vacancy (neutral, and +2) or a proton at each O, or a hydride beside each metal atom, relaxed, undid that and relaxed again, and kept any form that was over 0.04 eV lower with no O–O or metal–metal bond. A wider search can still find lower ones. A sputtered or ALD film isn't made so, and its structure may differ.", "known_errors": "An initial-state shift can have the wrong sign beside a defect: in our first 450 or so defects, r²SCAN's hole added 0.4 to 1.0 eV at a hydroxyl, and took 0.3 to 1.0 eV from a metal with trapped electrons, 0.2 ± 0.1 from a hydride's metal and 0.1 ± 0.2 from an O beside a vacancy. Beside a charged defect that was alone, with no free carriers, the shifts would be roughly 0.2 eV higher for each positive charge and lower for each negative one, which can be 100% of them, and that isn't added. The few drawn atoms leave the zero of the shifts with a hole unsure by about 0.04 eV, or 8% of a shift of 0.5 eV. In five defects' cells, a cutoff of 600 eV or four k-points moved r²SCAN's shifts by at most 0.01 eV, or 2% of their mean size. Between gases, such shifts were within about 5% of those of PySCF with all electrons, though each metal had only two or three gases. No larger cell was tried, and no second code has repeated a film.", "lab_check": "Against hydroxyls' measured O 1s shifts in eight crystalline hydroxides and oxyhydroxides, r²SCAN's were 14% (0.16 eV) off on average, mostly too small, which passes our bar of 25%. LAK's and HSE06's were 12% off. In amorphous InGaZnO₄, ZnGa₂O₄ and ZnAl₂O₄, seven separations of O 1s from a metal's line, less the same in that metal's own oxide, were 92% (0.23 eV) off in r²SCAN, which misses that bar, though the sources themselves scatter by 0.1 to 0.3 eV. The shifts of metal–metal bonds in GaSe and InSe had the right sign and were 33% too small, but are too few for a test. No shift at a vacancy or a hydride was checked.", "series": "XPS shifts: oxygen vacancies in amorphous Ga–Zn oxide (Ga:Zn = 1:1)", "cell": {"name": "cell 1, site 151", "atoms_with_no_defect": "Ga36 Zn36 O90", "side_Å": 12.61, "film's_density_g/cm³": 5.17}, "charge": "0", "metals_about_the_vacant_site_in_the_perfect_film": "Ga2Zn2", "atoms_within_4_Å_of_the_defect_or_described_below,_by_their_numbers_in_this_cell,_xyz_in_Å": "the vacant site: 0.00 0.00 0.00; Ga 29: -0.88 0.93 -0.68; Ga 15: -0.20 -1.49 -0.52; Zn 56: 1.86 0.79 -1.09; O 132: 0.84 -2.21 0.85; O 77: -1.36 2.07 0.68; O 145: 0.36 1.97 -1.81; Zn 45: -0.98 1.19 2.28; Zn 59: 1.51 -0.93 2.27; O 107: -2.45 0.47 -1.54; O 130: 1.00 1.17 2.49; O 113: 0.48 -2.35 -2.04; O 119: -1.73 -2.50 -0.90; O 106: 2.86 1.58 0.21; O 151: -0.24 -1.18 3.15; O 76: 2.58 -0.46 -2.28; Zn 36: 2.19 2.59 1.62; Zn 60: 0.40 1.19 -3.62", "atoms": [{"line": "O 1s of atom 106", "is": "the most changed O within 4 Å", "neighbours_(and_how_many_O_each_metal_has)": "Zn at 1.82 Å (3 O), Zn at 1.86 Å (4 O), Zn at 1.97 Å (4 O)", "from_the_defect_Å": 3.28, "in_the_perfect_film": "Zn at 1.84 Å (4 O), Zn at 1.85 Å (4 O), Zn at 1.94 Å (4 O)", "moved_from_there_Å": 0.17, "initial-state_shift_in_r²SCAN_eV": -0.84, "of_which_the_change_from_the_perfect_film_eV": 0.23, "shift_with_the_hole_eV": {"r²SCAN": -0.95, "LAK": -0.99, "HSE06": -1.04}}, {"line": "Ga 2p of atom 15", "is": "a metal with a share of the trapped electrons", "neighbours": "O at 1.86, 1.87 and 1.88 Å; nearest metal Ga at 2.51 Å", "from_the_defect_Å": 1.59, "in_the_perfect_film": "O at 1.83, 1.83, 1.84 and 1.85 Å; nearest metal Ga at 2.79 Å", "moved_from_there_Å": 0.31, "s_electrons_gained_in_r²SCAN": 0.07, "initial-state_shift_in_r²SCAN_eV": -0.01, "of_which_the_change_from_the_perfect_film_eV": 0.19, "shift_with_the_hole_eV": {"r²SCAN": -0.44, "LAK": -0.48, "HSE06": -0.46}}, {"line": "Ga 2p of atom 29", "is": "a metal with a share of the trapped electrons", "neighbours": "O at 1.84, 1.85 and 1.98 Å; nearest metal Ga at 2.51 Å", "from_the_defect_Å": 1.45, "in_the_perfect_film": "O at 1.81, 1.81, 1.89 and 1.89 Å; nearest metal Zn at 2.87 Å", "moved_from_there_Å": 0.46, "s_electrons_gained_in_r²SCAN": 0.06, "initial-state_shift_in_r²SCAN_eV": 0.32, "of_which_the_change_from_the_perfect_film_eV": 0.25, "shift_with_the_hole_eV": {"r²SCAN": -0.1, "LAK": -0.13, "HSE06": -0.1}}], "other_atoms_within_4_Å": {"columns": "the atom (and its neighbours), its distance from the defect in Å, its initial-state shift in r²SCAN, and the change in that from the perfect film, in eV", "rows": ["Zn 56 (3 O, was 4 O) 2.30 0.53 0.66", "O 132 (Ga2Zn) 2.51 0.07 0.05", "O 77 (GaZn2) 2.57 0.03 0.16", "O 145 (GaZn3) 2.70 0.95 0.14", "Zn 45 (3 O, was 4 O) 2.75 0.72 0.37", "Zn 59 (4 O) 2.88 0.23 0.00", "O 107 (Ga2Zn) 2.93 -0.22 -0.23", "O 130 (GaZn3) 2.93 0.32 0.12", "O 113 (Ga3) 3.15 -0.56 -0.12", "O 119 (Ga2Zn) 3.18 -0.60 -0.20", "O 151 (GaZn2) 3.37 -0.16 0.00", "O 76 (GaZn2) 3.47 -0.38 0.04", "Zn 36 (4 O) 3.76 -0.18 0.15", "Zn 60 (4 O) 3.83 0.12 0.07"]}, "initial-state_shifts_in_r²SCAN_of_the_cell's_89_O": {"mean_change_from_the_perfect_film_of_the_10_within_4_Å_eV": 0.02, "greatest_eV": {"here": 0.95, "at_the_same_sites_in_the_perfect_film": 0.8}, "number_over_+0.8_eV": {"here": 2, "at_the_same_sites_in_the_perfect_film": 1}}, "mean_seconds_for_one_hole_on_16_vCPUs,_with_the_last_two_starting_from_r²SCAN's_orbitals": {"the start in PBEsol": 252, "r²SCAN": 284, "LAK": 331, "HSE06": 2430}, "run_times": ["r²SCAN ground state, with core levels and field gradients, in VASP, 2 runs (161 to 162 atoms): 388 to 800 s each on 16 vCPUs (AMD EPYC).", "single points with a core hole in r²SCAN, then LAK, then HSE06, in VASP, 3 runs (161 atoms): 3,027 to 3,705 s each on 16 vCPUs (AMD EPYC, Intel Xeon).", "LAK ground state, with core levels and field gradients, in VASP (161 atoms): 572 s on 16 vCPUs (AMD EPYC).", "HSE06 ground state, with core levels and field gradients, in VASP (161 atoms): 3,106 s on 16 vCPUs (AMD EPYC)."]}